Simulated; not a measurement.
{"formula": "FePd4Cu4", "space_group": "I4/mmm", "property": "magnetocrystalline anisotropy and orbital moments", "method": {"name": "r²SCAN with spin–orbit coupling, in the projected form, by second variation, summed by tetrahedra", "program": "dft", "known_error": "On 20 ferromagnetic metals in our tests, given their measured structures and orders, it had the measured easy direction for 16 and the anisotropy constant within a factor of two for 10, but another order can reverse its sign. r²SCAN has no unique form for spins that can tilt. On 60 random magnets with small cells, in the DFT code but with smearing, older PAW data and coarser k-meshes, the spin–orbit part in its multicollinear form, which we trust less, differed from the projected form's by a median of 21%, and had the other sign for 6. In the projected form, second variation came within 10% of self-consistent runs for 56 of the 58 of those that had both."}, "notes": ["The anisotropy field is 2K/M, the magnetic hardness is √(K/μ₀M²), and the bound on the energy product is for a coercivity as large as that field.", "The anisotropy is for 0 K, and includes the dipolar energy. We haven't tested the orbital moments against measurements.", "The remaining notes are on the crystal's structure and ground state.", "r²SCAN puts the magnetic metals Cr, Fe and Co too low in energy beside many of their compounds, so one that has been made can seem unstable, most of all where that element is among its competing phases.", "r²SCAN can give a metal moments that are too large, or that the real one lacks, and can choose the wrong order."], "structure": {"cell": {"a": 7.835, "c": 3.869}, "sites": [["Fe", "2a", 0, 0, 0], ["Pd", "8i", 0.3196, 0, 0], ["Cu", "8h", 0.3368, 0.3368, 0]], "relaxed_in": "r²SCAN", "starting_structure": "a calculated one from the Alexandria database"}, "values": {"anisotropy_constant_MJ_per_m3": 0.24, "anisotropy_energy_meV_per_magnetic_atom": 0.18, "easy_axis": "c", "direction_is_clear_of_the_k_point_error": true, "anisotropy_field_T": 1.5, "magnetic_hardness_parameter": 1.34, "bound_on_the_energy_product_kJ_per_m3": 34, "spin_magnetisation_T": 0.41, "orbital_moments_μB": {"spins along c": {"Fe": 0.047, "Pd": 0.021, "Cu": 0.004}, "spins along a": {"Fe": 0.046, "Pd": 0.017, "Cu": 0.005}}}, "ground_state": {"method": "r²SCAN", "program": "dft", "energy_above_hull_meV_per_atom": 41, "magnetic_order": "ferromagnetic"}, "notes_on_the_results": {"notes": ["Spin–orbit coupling is added to the collinear state by second variation. In r²SCAN the spin moments within atomic spheres are Fe 3.45, Pd 0.16, Cu 0.05 μB.", "The easy axis is c. Spins at right angles to it, along a, cost 0.178 meV per magnetic atom more, so K = 0.240 MJ/m³, to within about 0.029 from the k-points and how they are summed.", "In meV per magnetic atom, the energy along a less that along c is made of +0.156 from spin–orbit coupling in second variation with smearing, +0.009 from removing the smearing and +0.013 from the dipolar fields between the atoms (without a sample's shape). Half the change in each element's spin–orbit energy is Fe +0.354, Pd −0.257, Cu +0.066. That splits what two elements cause together equally between them, and would add up to the first part if second order were exact.", "Orbital moments are means over a site's atoms, projected on orthogonalised (Löwdin) atomic orbitals, in second variation, and positive where parallel to the atom's spin.", "The dipolar part is summed over the spin density of the run without spin–orbit coupling. It leaves out each atom's field on itself, taking an atom to be all the points that lie nearest to it.", "In its projected form, r²SCAN sees the spin density only along the direction that is being tested, so a tilt of the spins away from that direction has no exchange field.", "The finest k-mesh has 2,880 points. The directions' energies are summed on it by tetrahedra, which have no smearing but converge more slowly with the k-mesh. The density, the spin and orbital moments and the elements' shares have a Gaussian smearing of 0.1 eV. The PAW data and the cutoff, of 561 eV, are the defaults of the DFT code."]}, "run_times": {"this_property": ["r²SCAN single point (9 atoms, 360 k-points, spin-polarised): 90 s on 4 vCPUs (Intel Xeon).", "NumPy and SciPy, dipolar sum over the spin density: 14 s on 4 vCPUs (Intel Xeon).", "r²SCAN single point with force-theorem magnetic anisotropy, continued from the converged state (9 atoms, 360 k-points, 2,880-point k-mesh for the non-self-consistent bands, spin-polarised): 12 min on 4 vCPUs (Intel Xeon).", "Together these used 54 vCPU-minutes."]}}